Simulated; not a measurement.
{"formula": "CaIrGaSn", "space_group": "Cmc2_1", "property": "Mössbauer parameters", "of": {"nucleus": "119Sn"}, "method": {"name": "r²SCAN", "program": "dft", "known_error": "In our tests its isomer shifts missed 27 measured ones by 0.12 mm/s on average, and its splittings were typically a quarter off, and too large for tin(II)."}, "notes": ["The parameters are for atoms at rest. Velocities are for the γ ray of 23.87 keV. The splitting has the sign of eQVzz, for the excited level's tabulated quadrupole moment Q of −132 mb (Stone, IAEA, INDC(NDS)-0833, 2021).", "The isomer shift is against CaSnO₃ or SnO₂, from the density at the nucleus by a straight line that is fitted to the measured shifts of 27 sites. How well it ranks similar crystals hasn't been tested.", "Spin–orbit coupling is left out, which can move the gradients at and beside Ir and Sn. In our tests it moved some heavy elements' by next to nothing, and Bi's in Bi₂Se₃ by over half."], "structure": {"cell": {"a": 4.271, "b": 10.607, "c": 7.288}, "sites": [["Ca", "4a", 0, 0.0697, 0], ["Ir", "4a", 0, 0.2114, 0.4776], ["Ga", "4a", 0, 0.3381, 0.7846], ["Sn", "4a", 0, 0.3621, 0.1822]], "relaxed_in": "r²SCAN", "starting_structure": "a calculated one from the Open Quantum Materials Database"}, "values": {"sites": {"Sn": {"isomer_shift_mm_per_s": 1.75, "quadrupole_splitting_mm_per_s": -0.96, "Vzz_1e21_V_per_m2": 11.5, "asymmetry": 0.14, "Vzz_axis": "at 64° to its shortest bond (to Ir)"}}}, "ground_state": {"method": "r²SCAN", "program": "dft", "energy_above_hull_meV_per_atom": 13, "magnetic_order": "none"}, "notes_on_the_results": {"notes": ["By Löwdin's projections, Sn's valence shell holds 1.32 s and 2.76 p electrons, of which the p orbital along the axis of Vzz holds 0.86 electrons, and the two across it 0.95 each on average. These counts move charge from anions to cations, so they compare only between sites with like neighbours, and to about 0.03 electron. In our tests an imbalance of under 0.2 electron followed the gradient poorly. In a few test crystals an s electron was worth about +3.6 mm/s of shift, and a p electron −0.4."]}, "run_times": {"this_property": ["r²SCAN single point with electric field gradients, 2 runs (8 atoms): 22 s (1,344 k-points) and 34 s (2,520 k-points) on 16 vCPUs (AMD EPYC).", "r²SCAN single point (8 atoms, 540 k-points): 49 s on 4 vCPUs (AMD EPYC).", "Together these used 18 vCPU-minutes."]}}